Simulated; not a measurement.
{"formula": "Fe2Ti3Sn(PO4)6", "space_group": "P1", "property": "relaxed structure and formation energy", "method": {"name": "r²SCAN+U (U = 2.5 eV on Fe and 1.4 eV on Ti)", "program": "dft", "known_error": "On oxides and halides with a U in our tests, it missed measured formation enthalpies by 0.03 eV per atom and volumes by 1% on average. Its competing phases and elements may have used any of our builds. Put on one zero, their energies agreed within 0.13 meV per atom in nine of ten, but about one magnetic run in fifty ended in another state."}, "notes": ["A learned potential took the relaxation's first steps, and DFT finished it. No distortion of lower symmetry was looked for, except any that an order of spins or orbitals brings, so the crystal may be unstable against one.", "The values with spin–orbit coupling rest on a further run, with no atom moved and the spins started along c. All the others leave it out.", "The hull is built from a list of measured and predicted phases of these elements, in the same method. Most of those were relaxed by a learned potential and then loosely by DFT, which in a few left the potential's cell as it was.", "The energies of the metals with a U, and of O₂, F₂ and Cl₂, each have a shift that is fitted to measured formation enthalpies.", "A label such as Fe1 counts that element's sites, in the structure's order.", "The formation energy is relative to Fe's fitted energy, Ti's fitted energy, grey Sn, black P (measured enthalpies usually start from red P or else from white P, which lies higher) and O₂'s fitted energy.", "In our tests on oxides, the gap in r²SCAN with a U missed measured ones by 0.5 eV on average, and was about as often too wide as too narrow.", "r²SCAN+U can choose the wrong magnetic order, or give one to a crystal that really has none.", "With a U, an order of the d orbitals can distort a crystal far more than it really does."], "caution": "Some of these results are doubtful; see the notes after them.", "structure": {"cell": {"a": 8.495, "b": 8.571, "c": 8.576, "alpha": 60.71, "beta": 60.97, "gamma": 60.93}, "sites": [["Fe", "1a", 0, 0, 0], ["Fe", "1a", 0.4957, 0.4971, 0.4975], ["Ti", "1a", 0.146, 0.1478, 0.1482], ["Ti", "1a", 0.3591, 0.3586, 0.358], ["Ti", "1a", 0.8587, 0.8588, 0.8596], ["Sn", "1a", 0.6447, 0.6452, 0.6457], ["P", "1a", 0.0486, 0.4544, 0.7582], ["P", "1a", 0.2539, 0.9585, 0.5453], ["P", "1a", 0.4513, 0.7589, 0.0461], ["P", "1a", 0.5465, 0.2538, 0.9601], ["P", "1a", 0.7584, 0.0468, 0.4531], ["P", "1a", 0.9564, 0.5438, 0.2553], ["O", "1a", 0.0032, 0.6106, 0.8228], ["O", "1a", 0.004, 0.3824, 0.1912], ["O", "1a", 0.0687, 0.2596, 0.917], ["O", "1a", 0.0957, 0.9399, 0.7375], ["O", "1a", 0.1057, 0.5036, 0.3291], ["O", "1a", 0.1894, 0.0059, 0.3833], ["O", "1a", 0.241, 0.4424, 0.5954], ["O", "1a", 0.2537, 0.9171, 0.0662], ["O", "1a", 0.3265, 0.1078, 0.5054], ["O", "1a", 0.3849, 0.1876, 0.0075], ["O", "1a", 0.4127, 0.7611, 0.555], ["O", "1a", 0.4409, 0.5952, 0.2355], ["O", "1a", 0.4822, 0.7015, 0.8871], ["O", "1a", 0.506, 0.3257, 0.109], ["O", "1a", 0.5542, 0.413, 0.7636], ["O", "1a", 0.5963, 0.2381, 0.4381], ["O", "1a", 0.6067, 0.8268, 0.002], ["O", "1a", 0.7008, 0.8877, 0.4823], ["O", "1a", 0.7409, 0.0957, 0.9429], ["O", "1a", 0.7577, 0.5524, 0.4144], ["O", "1a", 0.8235, 0.0025, 0.6095], ["O", "1a", 0.8903, 0.4833, 0.6983], ["O", "1a", 0.9174, 0.0679, 0.2578], ["O", "1a", 0.9398, 0.7354, 0.0967]], "relaxed_in": "r²SCAN+U (U = 2.5 eV on Fe and 1.4 eV on Ti)", "before_relaxation": {"source": "a calculated one from the Materials Project", "space_group": "R3", "cell": {"a": 8.729, "c": 21.023}, "sites": [["Fe", "3a", 0, 0, 0], ["Fe", "3a", 0, 0, 0.4954], ["Ti", "3a", 0, 0, 0.1402], ["Ti", "3a", 0, 0, 0.3518], ["Ti", "3a", 0, 0, 0.6393], ["Sn", "3a", 0, 0, 0.8526], ["P", "9b", 0.002, 0.7081, 0.246], ["P", "9b", 0.0377, 0.3699, 0.4119], ["O", "9b", 0.0002, 0.2028, 0.8074], ["O", "9b", 0.0045, 0.8079, 0.3064], ["O", "9b", 0.0155, 0.1821, 0.4181], ["O", "9b", 0.0189, 0.8336, 0.9206], ["O", "9b", 0.1414, 0.6723, 0.8522], ["O", "9b", 0.1416, 0.471, 0.3528], ["O", "9b", 0.1665, 0.4826, 0.7397], ["O", "9b", 0.1664, 0.6845, 0.2393]]}}, "values": {"formation_energy_eV_per_atom": -2.561, "energy_above_hull_meV_per_atom": 30, "band_gap_eV": 0.6, "gap_is_direct": false, "least_direct_gap_eV": 0.61, "density_g_per_cm3": 3.48, "volume_Å3_per_atom": 12.5, "magnetic_order": "ferrimagnetic", "kind_of_order_is_decided_in_this_method": false, "net_moment_μB_per_formula_unit": 6.0, "formation_energy_with_spin_orbit_eV_per_atom": -2.561, "band_gap_with_spin_orbit_eV": 0.6, "dimensions_of_bonding": 3, "is_polar": true, "nearest_neighbours_Å": {"P–O": 1.5, "Ti–O": 1.89, "Sn–O": 1.99, "Fe–O": 2.11}, "neighbours": {"Fe1 and Fe2": "6 O at 2.11 to 2.26 Å", "Ti1": "6 O at 1.89 to 2.05 Å [TiO₆ octahedron, angles 78 to 98°]", "Ti2 and Ti3": "6 O at 1.96 to 2.10 Å [TiO₆ octahedron, angles 80 to 100°]", "Sn": "6 O at 1.99 to 2.11 Å [SnO₆ octahedron, angles 77 to 100°]", "P1, P2, P3, P4, P5 and P6": "4 O at 1.50 to 1.57 Å", "O1, O2, O5, O6, O9, O10, O14, O17 and O21": "1 P at 1.50 to 1.54 Å and 1 Ti at 1.89 to 1.97 Å (P–O–Ti 151 to 156°)", "O3, O4, O7, O8, O12, O16, O19, O23 and O24": "1 P at 1.53 to 1.56 Å, 1 Ti at 2.00 to 2.10 Å and 1 Fe at 2.11 to 2.26 Å", "O11, O15 and O20": "1 P at 1.56 to 1.57 Å, 1 Sn at 2.08 to 2.11 Å and 1 Fe at 2.20 to 2.26 Å", "O13, O18 and O22": "1 P at 1.53 to 1.54 Å and 1 Sn at 1.99 to 2.00 Å (P–O–Sn 149 to 151°)"}, "shortest_distances_of_other_pairs_Å": {"Fe–Ti": 2.87, "Fe–Sn": 3.09}, "lowest_mixture_of_other_formulas": [{"formula": "Ti4Sn(PO4)6", "space_group": "R-3", "share_of_atoms": 0.729, "formation_energy_eV_per_atom": -2.755, "structure_is_by_analogy": true}, {"formula": "Fe3(PO4)2", "space_group": "P2_1/c", "share_of_atoms": 0.241, "formation_energy_eV_per_atom": -2.156, "structure_is_from": "the Materials Project"}, {"formula": "Sn3(PO4)2", "space_group": "P2_1/c", "share_of_atoms": 0.03, "formation_energy_eV_per_atom": -2.084, "structure_is_from": "the Materials Project"}], "energy_above_that_mixture_meV_per_atom": 30}, "notes_on_the_results": {"notes": ["The crystal's structure is within 0.1 Å of space group R3.", "The crystal's relaxation began in space group R3 with 36 atoms in the primitive cell, and didn't keep that symmetry.", "Through its 6 O, Fe1 shares faces with 2 Ti, and corners with 6 P. Through its 6 O, Fe2 shares faces with 1 Ti and 1 Sn, and corners with 6 P. Through its 6 O, each Ti shares a face with 1 Fe, and corners with 6 P. Through its 6 O, Sn shares a face with 1 Fe, and corners with 6 P. Through its 4 O, each P shares corners with 2 Fe, 3 Ti and 1 Sn.", "No other structure of this formula was found to lie lower.", "The magnetic order is undecided, since the lowest states are too close to rank with confidence.", "Occupations of the d shells' natural orbitals, out of 1 for each spin, with U = 2.5 eV on Fe and 1.4 eV on Ti: Fe2, majority 1.00 × 2, 0.99 × 3 and minority 0.99, 0.09, 0.06, 0.03, 0.02; Fe1, majority 1.00 × 3, 0.99 × 2 and minority 0.99, 0.09, 0.06, 0.05, 0.02; Ti2, majority 0.91, 0.21 × 2, 0.11 × 2 and minority 0.20, 0.19, 0.10 × 2, 0.07; Ti1, majority 0.27, 0.26, 0.22, 0.17, 0.16 and minority 0.27, 0.26, 0.17, 0.16, 0.13. Other sites are left out.", "The electrons with a U may settle in several states, and this is the lowest that a search found in this cell. The orbitals with a U have less symmetry than the starting structure, and the atoms were free to follow.", "The band gap is indirect, from a point near k = (0.19, 0.23, 0.23) to the zone-boundary point k = (0.5, 0.5, 0.5). At their nearest, the two edges' k-points lie 0.26 Å⁻¹ apart. Both edges of the gap belong to the minority spin. The least direct gap within one spin lies at a point near k = (0.26, 0.32, 0.3). Here k is in the reciprocal axes of the conventional cell."]}, "run_times": {"relaxation_and_ground_state": ["The learned potential PET-OMat, first guess at the structure, which DFT may not use (36 atoms): 15 s on 4 vCPUs (AMD EPYC).", "r²SCAN+U single point, 4 runs (36 atoms, 3×3×3 k-mesh, spin-polarised): 52 s to 8.7 min each on 16 vCPUs (AMD EPYC), summing to 23 min.", "r²SCAN+U search for the lowest filling of the orbitals, 3 runs (36 atoms, spin-polarised, light settings): from 6.7 min to 34 min (both of those: 8 k-points) on 4 vCPUs (AMD EPYC), summing to 75 min.", "r²SCAN+U relaxation, 8 runs (spin-polarised): from 4.3 min (36 atoms, 108 k-points, 2 steps) to 31 min (36 atoms, 98 k-points, 25 steps) on 16 vCPUs (AMD EPYC), summing to 84 min.", "r²SCAN+U single point, 41 runs: from 17 s (36 atoms, 48 k-points, light settings) to 7.5 min (36 atoms, 192 k-points, spin-polarised) on 16 vCPUs (AMD EPYC), summing to 2.1 h.", "r²SCAN+U single point with band energies, 3 runs (36 atoms, spin-polarised): from 42 s (3×3×3 k-mesh, bands at 17 k-points) to 6.1 min (144 k-points, bands at 230 k-points) on 16 vCPUs (AMD EPYC), summing to 10 min.", "r²SCAN+U+SOC single point with band energies (36 atoms, 3×3×3 k-mesh, bands at 17 k-points): 2.7 min on 16 vCPUs (AMD EPYC).", "Together these used 71 vCPU-hours."]}}